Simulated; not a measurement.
{"formula": "Rb3Tl3PbCl8", "space_group": "R-3m", "property": "refractive index and optical absorption", "method": {"name": "r²SCAN with spin–orbit coupling, by independent particles, with the shift that would give HSE06's gap without the coupling, and without excitons, local fields or phonons", "program": "dft", "known_error": "In our tests it missed 15 measured gaps of compounds of Tl, Pb or Bi by 0.4 eV on average, mostly too low, and eight refractive indices were 4% too high."}, "notes": ["Each transition is smeared by 0.1 eV, which limits how well an onset is placed.", "In our tests on five halides of Tl or Pb, HSE06's gap with the coupling was 0.4 to 1.0 eV narrower than the measured one.", "The remaining notes are on the crystal's structure and ground state.", "Without spin–orbit coupling, the gap in r²SCAN+rVV10 of a halide of Tl or Pb is typically about 10% too narrow.", "With spin–orbit coupling a gap in r²SCAN+rVV10 is usually too narrow, so it needn't be nearer the real one than the gap without."], "values": {"refractive_index_at_long_wavelengths": 1.8, "electronic_permittivity": 3.24, "refractive_index_at_589_nm": 1.85, "refractive_index_at_589_nm_by_polarisation": {"across c": 1.86, "along c": 1.84}, "birefringence_at_long_wavelengths": 0.012, "birefringence_at_589_nm": 0.015, "abbe_number": 22, "onset_of_direct_absorption_at_1_per_μm_eV": 4.29, "onset_above_band_gap_eV": 0.13, "onset_of_direct_absorption_at_10_per_μm_eV": 4.5, "direct_absorption_at_589_nm_per_μm": 0, "efficiency_of_an_ideal_solar_cell_0.5_μm_thick_by_direct_absorption_percent": 0.0}, "structure": {"cell": {"a": 9.007, "c": 22.769}, "sites": [["Rb", "9d", 0.5, 0, 0.5], ["Tl", "9e", 0.5, 0, 0], ["Pb", "3a", 0, 0, 0], ["Cl", "6c", 0, 0, 0.2515], ["Cl", "18h", 0.1511, 0.8489, 0.0744]], "relaxed_in": "r²SCAN+rVV10", "starting_structure": "a calculated one from the Alexandria database"}, "ground_state": {"method": "r²SCAN+rVV10", "program": "dft", "energy_above_hull_meV_per_atom": 47, "magnetic_order": "none"}, "notes_on_the_results": {"notes": ["Every transition is moved up by 0.52 eV, which without the coupling would make the least direct gap 4.48 eV, as in HSE06. The coupling narrows r²SCAN's least direct gap by 0.32 eV, to 3.64 eV, which the shift makes 4.16 eV. It narrows r²SCAN's band gap by 0.32 eV, and the same change turns the 4.48 eV in HSE06 into 4.16 eV.", "The polarisations' onsets lie close together: their spread, from where one reaches 1 per μm to where all do, is 0.06 eV.", "Up to 11 eV, the mean ε₂, smoothed by 0.1 eV, has 5 peaks, of which the lowest in energy and the most prominent are 1.3 at 4.6 eV, 3.1 at 5.3 eV, 7.2 at 6.3 eV and 5.2 at 7.4 eV.", "Without the coupling, by the same functional and shift, absorption would reach 1 per μm at 4.76 eV, which is 0.28 eV above its band gap of 4.48 eV; the spread between polarisations would be 0.39 eV; the index at 589 nm would be 1.82; the Abbe number would be 25.3; a film's efficiency would be 0.0%."]}, "run_times": {"this_property": ["r²SCAN single point, 2 runs (15 atoms): 10 s (16 k-points) and 21 s (4×4×4 k-mesh) on 4 vCPUs (Intel Xeon).", "r²SCAN single point with band energies (15 atoms, 16 k-points, bands at 35 k-points): 7 s on 16 vCPUs (Intel Xeon).", "r²SCAN single point with band energies, 2 runs (15 atoms, 16 k-points): 13 s (bands at 7 k-points) and 27 s (bands at 23 k-points) on 4 vCPUs (Intel Xeon).", "HSE06 single point (15 atoms, 2×2×2 k-mesh): 13 s on 16 vCPUs (Intel Xeon).", "r²SCAN+SOC single point with band energies (15 atoms, 16 k-points, with a search for the band edges over many further k-points): 15 s on 16 vCPUs (Intel Xeon).", "r²SCAN+SOC single point with independent-particle optics (15 atoms, 50 k-points, 1,350-point k-mesh for the optics, 318 bands): 17 min on 16 vCPUs (Intel Xeon).", "r²SCAN single point with independent-particle optics (15 atoms, 50 k-points, 1,350-point k-mesh for the optics, 159 bands): 1.8 min on 16 vCPUs (Intel Xeon).", "r²SCAN single point with independent-particle optics (15 atoms, 3×3×3 k-mesh, 159 bands, k·p interpolation between the k-points): 73 s on 4 vCPUs (Intel Xeon).", "Together these used 5.3 vCPU-hours."]}}